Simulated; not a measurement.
{"formula": "BaMgAsF", "space_group": "P4/nmm", "property": "point defect", "of": {"defect": "K on Ba's site"}, "method": {"name": "DD-RSH-CAM supercell at one k-point, with the atoms held where r²SCAN left them after a search in PBEsol, and corrected for its size", "program": "VASP 6.6.1, with our DFT code for the band gap and the permittivities, and pydefect 0.10.1 for the correction", "known_error": "Four deep acceptors' levels were 0.4 to 1.2 eV deeper than measured."}, "notes": ["Charges from +1 to −1 were calculated, in a supercell of 48 atoms whose images lie 9.8 Å apart. There, at one mean-value k-point, away from Γ, VASP relaxed seven defect structures with PBEsol, and then, with r²SCAN, the best at each charge that the defect held. A relaxation stops, often at its first step in the second functional, once it is predicted to gain under 4 meV more in the first or 8 meV in the second, and that gain is counted. One that runs out of steps may have up to 50 meV left. The size correction (after Kumagai and Oba) uses a static permittivity of 13.1 to 13.7 by axis.", "Only the nearest neighbours are listed, so longer bonds may be left out.", "A shallow level's depth isn't the hybrid's own, since the model takes its mass and permittivity from the study in r²SCAN. In our tests on seven alkali halides, DD-RSH-CAM's gap was within 0.45 eV of the measured one in five, and 0.8 and 1.3 eV too wide in the two fluorides. So this gap may be too wide, and levels may lie nearer one edge or both than is given.", "The remaining notes are on the crystal's structure and ground state.", "The gap in r²SCAN is typically 20 to 30% too narrow, by our tests."], "caution": "Some of these results are doubtful; see the notes after them.", "values": {"host_band_gap_eV": 2.63, "stable_charges": [0, -1], "transition_levels": [{"charges": "0/-1", "above_valence_band_eV": 0.09, "below_conduction_band_eV": 2.55, "kind": "shallow acceptor"}]}, "structure": {"origin_choice": 2, "cell": {"a": 4.397, "c": 9.608}, "sites": [["Ba", "2c", 0.25, 0.25, 0.346], ["Mg", "2a", 0.75, 0.25, 0], ["As", "2c", 0.25, 0.25, 0.8401], ["F", "2b", 0.75, 0.25, 0.5]], "relaxed_in": "r²SCAN", "starting_structure": "a calculated one, made by putting other elements into a structure from the Materials Project or the Crystallography Open Database and relaxing it with the learned potential PET-OMat"}, "ground_state": {"method": "r²SCAN", "program": "our DFT code", "energy_above_hull_meV_per_atom": 0, "magnetic_order": "none"}, "notes_on_the_results": {"notes": ["VASP then ran DD-RSH-CAM on two of the defect's structures and on the perfect cell, with the atoms held. Those are the states that were stable in r²SCAN or might become so, and the hybrid hasn't tested any other charge. The valence-band top is the perfect cell's highest level, moved by r²SCAN's step from its k-point to the true top, and the gap of 2.6 eV is DD-RSH-CAM's by our DFT code. DD-RSH-CAM's share of exact exchange falls from 100% at short range to 18% at long range, which is the inverse of the crystal's electronic permittivity, and is half way between at 0.4 Å.", "As the Fermi level rises through the gap, the defect's charge goes from 0 to −1. (0/−1) is shallow: no deeper state of its hole was found, and a hydrogen-like model with a calculated band mass of 1.1 free-electron masses binds it by roughly 0.086 eV. No positive state was found to be stable in the gap.", "Counting from the valence-band top, the study from r²SCAN's energies, in HSE06's gap of 2.2 eV, has (0/−1) shallow, about 0.086 eV from the valence-band top by a hydrogen-like model.", "At a charge of −1, it has 4 F at 2.72 Å and 4 As at 3.68 Å, where Ba had 4 F at 2.65 Å and 4 As at 3.59 Å.", "In DD-RSH-CAM some of the charge is in a band at a charge of 0, so that state is left out.", "These further numbers aren't settled. A state at a charge of 0 isn't counted, since some of the charge is in a band. If it is counted, then by DD-RSH-CAM's own states, at 0 and −1, (0/−1) lies 0.42 eV above the valence-band top. The energy of so spread a hole depends on the cell. At its one k-point, the perfect crystal's highest filled level lies 0.11 eV below the valence-band top, and the hole gains up to 0.32 eV by exchange with itself."]}, "run_times": {"this_property": ["Our DFT code, r²SCAN DFPT permittivity and Born charges with their ground state (8 atoms, 72 k-points, further k-points of its own for the field's response): 53 s on 4 vCPUs (AMD EPYC).", "Our DFT code, RPA@r²SCAN dielectric matrix at one q-point with its ground state (8 atoms, 4 k-points, 775 empty bands, 150 eV screening cutoff): 11 s on 16 vCPUs (AMD EPYC).", "Our DFT code, DD-RSH-CAM single point (8 atoms, 64 k-points): 16 s on 16 vCPUs (AMD EPYC).", "Our DFT code, r²SCAN single point (8 atoms, 64 k-points): 8 s on 4 vCPUs (AMD EPYC).", "Our DFT code, HSE06 single point (8 atoms, 64 k-points): 23 s on 16 vCPUs (AMD EPYC).", "Our DFT code, r²SCAN single point with band energies (8 atoms, 147 k-points, bands at 4 k-points): 8 s on 4 vCPUs (AMD EPYC).", "Our DFT code, r²SCAN DFPT Γ-point phonons, permittivity and Born charges with their ground state (8 atoms, 72 k-points, further k-points of its own for the field's response): 32 s on 16 vCPUs (AMD EPYC).", "pydefect, finite-size charge corrections, 8 runs: 3 s each on 4 vCPUs (AMD EPYC), summing to 24 s.", "Its runs, timed or not, include those on the perfect crystal, and the semilocal search for the defect's structures."]}}